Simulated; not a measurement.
{"formula": "CuMg30ZnO32", "space_group": "P4/mmm", "property": "orbital make-up of the electronic states", "method": {"name": "r²SCAN+U (U = 3 eV on Cu), with Löwdin's projections of the states", "program": "our DFT code", "known_error": "In our tests on eleven compounds of Cr to Ni, VASP's U, which acts on other orbitals than our DFT code's, gave the d states 1 to 9 points more of the valence edge, in one made the lowest empty state another band's, and moved the d states' centre up by up to 0.4 eV and the anion's p down by up to 0.6 in the five where those were compared, while another choice of orbitals often changes a share by 10 to 60% of itself."}, "notes": ["Our DFT code projects the states on free atoms' orbitals, made orthogonal by Löwdin's method, and our own script averages over energy, so counts and shares are approximate.", "A shell's centre is the mean energy of the middle 80% of its filled states, over all its element's atoms, and its marks are the means around their 10% and 90% points. Its count includes its share of the bonds, so a formally empty shell has one too.", "What a shell has below the lowest energy that is counted, as in the 2s bands of N, O and F, is left out, so its count can be short.", "In our tests against measurement (in arXiv:1505.05245 and arXiv:2007.11150), r²SCAN put the d states of Zn and Cd 1.6 to 3.2 eV too high.", "Energies are from the valence-band top, and states are counted down to −12 eV, or −17 for Zn 3d. A shell may have gaps between its marks, so its centre is a mean and needn't be a level. Weight in a distant band can pull a mark far out, and the centre too.", "The U lowers the filled states of the shell that it acts on and raises the empty ones, so these figures depend on its size.", "The shares of the highest filled and the lowest empty state are means over any states that are degenerate with them. Those within 0.3 eV can differ, since a flatter band nearby can outweigh that state.", "The rest of the states lies in shells that aren't named, such as most elements' outer s, or in no orbital, as between the atoms. Most metals' empty p shells aren't projected on, so their neighbours' counts and shares take in part of that weight.", "The remaining notes are on the crystal's structure and ground state.", "In our tests on ten oxides and oxychlorides of divalent Cu, the gap in r²SCAN with a U missed measured ones by 0.4 eV on average, and was from 1.0 too narrow to 0.4 too wide.", "r²SCAN+U can choose the wrong magnetic order, or give one to a crystal that really has none."], "caution": "The crystal's structure or ground state is in some doubt; see the notes after the results.", "values": {"filled_shells": {"Cu 3d": {"electrons_per_atom": 9.2, "centre_eV": -3.61, "lower_mark_eV": -5.5, "upper_mark_eV": -1.2}, "Zn 3d": {"electrons_per_atom": 9.9, "centre_eV": -5.08, "lower_mark_eV": -5.7, "upper_mark_eV": -2.8}, "O 2p": {"electrons_per_atom": 5.5, "centre_eV": -2.66, "lower_mark_eV": -4.7, "upper_mark_eV": -1.3}}, "shares_within_0.3_eV_of_the_valence_band_top_percent": {"O 2p": 62, "Cu 3d": 35, "the rest": 3}, "shares_within_0.3_eV_of_the_conduction_band_bottom_percent": {"Cu 3d": 66, "O 2p": 28, "Zn 3d": 1, "the rest": 5}, "shares_of_the_highest_filled_state_percent": {"O 2p": 64, "Cu 3d": 33, "the rest": 3}, "shares_of_the_lowest_empty_state_percent": {"Cu 3d": 69, "O 2p": 25, "the rest": 5}, "other_spins_edge_below_the_valence_band_top_eV": 0.33, "other_spins_edge_above_the_conduction_band_bottom_eV": 2.71, "top_and_bottom_have_opposite_spins": false}, "structure": {"cell": {"a": 8.428, "c": 8.389}, "sites": [["Cu", "1a", 0, 0, 0], ["Mg", "1c", 0.5, 0.5, 0], ["Mg", "1d", 0.5, 0.5, 0.5], ["Mg", "2e", 0, 0.5, 0.5], ["Mg", "2f", 0, 0.5, 0], ["Mg", "4j", 0.2495, 0.2495, 0], ["Mg", "4k", 0.2498, 0.2498, 0.5], ["Mg", "8s", 0.2504, 0, 0.248], ["Mg", "8t", 0.25, 0.5, 0.2498], ["Zn", "1b", 0, 0, 0.5], ["O", "2g", 0, 0, 0.2396], ["O", "2h", 0.5, 0.5, 0.2505], ["O", "4i", 0, 0.5, 0.2514], ["O", "4l", 0.2573, 0, 0], ["O", "4m", 0.2499, 0, 0.5], ["O", "4n", 0.2508, 0.5, 0], ["O", "4o", 0.2498, 0.5, 0.5], ["O", "8r", 0.2494, 0.2494, 0.2502]], "relaxed_in": "r²SCAN+U (U = 3 eV on Cu)", "starting_structure": "a calculated one from the Materials Project"}, "ground_state": {"method": "r²SCAN+U", "program": "our DFT code", "energy_above_hull_meV_per_atom": 9, "magnetic_order": "ferromagnetic", "kind_of_order_is_decided_in_this_method": false}, "notes_on_the_results": {"notes": ["The remaining notes are on the crystal's structure and ground state.", "The magnetic order is undecided, since the lowest states are too close to rank with confidence. The spins lie 8.4 Å or more apart and hardly couple, so they would be paramagnetic at all but the lowest temperatures.", "The gap depends on the order: in r²SCAN+U and on the same k-points, another state, with opposed spins and no net moment, has a gap that is 0.06 eV wider.", "The electrons with a U may settle in several states, and this is the lowest that a search found in this cell."]}, "run_times": {"this_property": ["Our DFT code, r²SCAN+U single point with density of states (64 atoms, 3×3×3 k-mesh, 7×7×7 k-mesh for the density of states, spin-polarised): 4.3 min on 16 vCPUs (Intel Xeon)."]}}